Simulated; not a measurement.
{"formula": "MgGa2SnN4", "space_group": "I-42m", "property": "surface energy and band edges", "of": {"face": "(1 0 1)", "termination": "half a plane of Mg, with N at 0.48 Å beneath it as cut"}, "method": {"name": "r²SCAN on a slab, with HSE06 for the band edges that are marked so", "program": "dft", "known_error": "In our tests on ten faces, ionisation energies were on average 0.4 eV off in HSE06 and 0.8 in r²SCAN, and up to 1.1 and 1.7 too low (MgO), and seven faces' affinities 0.3 and 0.4 eV off on average, and up to 0.9 and 1.2; the surface energy is untested."}, "notes": ["The band edges are the crystal's own, and leave out the face's states in the gap.", "The cut leaves half of one plane on each side, and a face that ends in a whole plane can have very different values.", "The cut breaks 8.3 Ga–N (1.97 Å) and 8.3 Mg–N (2.06 Å) bonds per nm², for the two new faces together.", "The slab is bare and stoichiometric. A learned potential (PET-OMat) chose its cut and starting positions, from which r²SCAN relaxed it, with its middle held. A reconstruction may have been missed.", "The values leave out spin–orbit coupling.", "The remaining notes are on the crystal's structure and ground state.", "The gap in r²SCAN is typically 20 to 30% too narrow, by our tests."], "structure": {"cell": {"a": 4.642, "c": 9.333}, "sites": [["Mg", "2a", 0, 0, 0], ["Ga", "4d", 0, 0.5, 0.25], ["Sn", "2b", 0, 0, 0.5], ["N", "8i", 0.2499, 0.2499, 0.1336]], "relaxed_in": "r²SCAN", "starting_structure": "a calculated one from the Alexandria database", "slab": {"atoms": 80, "thickness_A": 20.8, "surface_cell": {"a": 4.64, "b": 10.42, "gamma": 90.0}}}, "values": {"surface_energy_J_per_m2": 2.36, "ionisation_energy_eV": 5.52, "electron_affinity_eV": 3.87, "ionisation_energy_hse06_eV": 5.98, "electron_affinity_hse06_eV": 3.58, "gap_at_face_eV": 0.91, "filled_surface_states_above_valence_top_eV": 0.52, "empty_surface_states_below_conduction_bottom_eV": 0.22, "tensile_surface_stress_averaged_over_directions_N_per_m": 0.6, "outer_atoms_move_out_from_slab_middle_A": {"Mg": -0.29}}, "ground_state": {"method": "r²SCAN", "program": "dft", "energy_above_hull_meV_per_atom": 44, "magnetic_order": "none"}, "run_times": {"this_property": ["The learned potential PET-OMat, first guess at the structure, which DFT may not use (8 atoms): 10 s on 4 vCPUs (AMD EPYC).", "The learned potential PET-OMat, screening and relaxations of candidate slabs, 4 runs (at most 128 atoms): from 30 s (1 face) to 6.9 min (13 faces) on 16 vCPUs (AMD EPYC), summing to 9.4 min.", "r²SCAN single point, 10 runs (cell with vacuum): from 11 s (48 atoms, 8 k-points) to 3.0 min (96 atoms, 49 k-points) on 16 vCPUs (AMD EPYC), summing to 8.9 min.", "r²SCAN single point, 8 runs: from 7 s (8 atoms, 150 k-points) to 1.9 min (8 atoms, 1,920 k-points) on 4 vCPUs (AMD EPYC), summing to 3.9 min.", "r²SCAN single point, 2 runs: 5 s (8 atoms, 128 k-points) and 40 s (32 atoms, 16 k-points, cell with vacuum) on 4 vCPUs (Intel Xeon).", "r²SCAN single point (16 atoms, 1,225 k-points): 54 s on 16 vCPUs (AMD EPYC).", "r²SCAN relaxation in a fixed cell (32 atoms, 9 k-points, cell with vacuum, 5 steps): 23 s on 4 vCPUs (AMD EPYC 9R45).", "r²SCAN relaxation in a fixed cell, 5 runs (cell with vacuum): from 11 s (24 atoms, 16 k-points, 4 steps) to 89 s (80 atoms, 15 k-points, 6 steps) on 16 vCPUs (AMD EPYC), summing to 2.7 min.", "r²SCAN single point with band energies, 3 runs (cell with vacuum): from 31 s (40 atoms, 25 k-points, bands at 28 k-points) to 1.7 min (80 atoms, 21 k-points, bands at 18 k-points) on 16 vCPUs (AMD EPYC), summing to 2.8 min.", "r²SCAN single point with band energies, 2 runs (8 atoms, bands at 1 k-point): 6 s (75 k-points) and 7 s (5×5×5 k-mesh) on 4 vCPUs (AMD EPYC).", "HSE06 single point, 4 runs: from 8 s (8 atoms, 5×5×5 k-mesh) to 2.1 min (48 atoms, 8 k-points, cell with vacuum) on 16 vCPUs (AMD EPYC), summing to 3.4 min.", "Together these used 7.8 vCPU-hours.", "These runs were for 5 cuts of its faces together."]}}